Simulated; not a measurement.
{"material": "amorphous B₄₅C₃₇H₁₈ at 2.397 g/cm³", "family": "covalent amorphous films", "design": {"base": "B", "second": "H", "second_percent": 18, "third": "C", "third_percent": 37, "fourth": null, "fourth_percent": 0, "packing": 93}, "nominal_atomic_percent": {"B": 45.0, "C": 37.0, "H": 18.0}, "method": "One cell of this glass, which learned potentials quenched from the melt and DFT then relaxed. One cell's values scatter about the glass's. Springs hindered gas molecules from forming while it was hot, and where there is Si they also hinder any O from bonding to C or H. The density is an input. So fast a quench leaves far more dangling bonds than a real film has, and the composition may really crystallise or unmix. VASP then calculated the cells in r²SCAN+rVV10 at one k-point, without spin. A cell counts as relaxed if no force is over 0.15 eV/Å. A learned potential proposes how the ions follow a strain or a field, and directions in which it slides are pinned. That can leave one cell's modulus a fifth too high. The moduli are Voigt's averages, an upper bound. Neighbours are counted within 0.4 Å of the sum of their covalent radii but not across four-membered rings, and their means are over the atoms other than hydrogen. The mean bond length averages each kind of bond's median, and leaves out bonds to hydrogen. The formation energy is from the elements' crystals and molecules, whose runs had their own cutoff and k-meshes, with no correction. The electrons' responses are plain r²SCAN's. The spectrum is of independent electrons on a finer mesh, with the empty bands raised by HSE06's shift. The index is at 633 nm, from ε∞ in a finite field, with that spectrum's dispersion. A defect's absorption can pull a cell's index below √ε∞.", "check_against_measurements": {"summary": "Against measurements on deposited films, at their measured densities, this method's mean error, and its root-mean-square error in a change, were: Young's modulus 15% high and 31% (9 cases, and 4 with no value); index 31% high and 76% (10 cases, and 7 with no value); dielectric constant κ 4% low and 23% (13 cases, and 1 with no value). Over amorphous materials of all sorts, they were 1% high and 2% for 50 bond lengths, and 1% high and 13% for 53 coordination numbers. The index did no better than predicting no change. No formation energy or thermal conductivity was compared.", "properties": {"Young's modulus": {"bar": "missed, with an error in a change of 31%, against a bar of 22% and 143% for predicting no change", "least_change_taken_as_resolved": "37%"}, "dielectric constant κ": {"bar": "missed, with an error in a change of 23%, against a bar of 15% and 40% for predicting no change", "least_change_taken_as_resolved": "27%"}, "mean bond length": {"bar": "missed, with an error in a change of 2.7% among films, against a bar of 2% and 22% for predicting no change", "least_change_taken_as_resolved": "4%"}, "mean coordination number": {"bar": "missed, with an error in a change of 13% (15% among films), against a bar of 10% and 69% for predicting no change", "least_change_taken_as_resolved": "17%"}}, "failed": {"refractive index": "an error in a change of 76%, against a bar of 3.5% and 18% for predicting no change"}}, "atoms_in_the_cell": {"B": 50, "C": 41, "H": 20}, "density_g_per_cm3": 2.397, "youngs_modulus_gpa": 327.078, "mean_coordination": 4.516, "mean_bond_length_angstrom": 1.637, "formation_energy_ev_per_atom": 0.292, "pressure_gpa": 10.084, "bulk_modulus_gpa": 216.037, "shear_modulus_gpa": 131.076, "hse06_gap_between_levels_at_gamma_ev": 0.828, "failures": ["It gave no response to a field. Its ε∞ was very uneven or far too large, as a level in the gap can make it, and is left out."], "structure_from_the_learned_potential": {"cubic_cell_side_angstrom": 9.002, "positions_angstrom": {"B": [[6.545, 4.056, 1.054], [1.658, 5.421, 4.141], [5.843, 6.184, 2.771], [1.74, 7.368, 1.169], [4.609, 4.851, 3.136], [2.669, 4.061, 8.157], [6.375, 4.554, 2.822], [6.032, 0.811, 2.395], [0.099, 6.804, 0.547], [8.518, 7.882, 4.986], [3.115, 2.677, 4.895], [7.022, 5.682, 7.714], [0.166, 1.011, 6.796], [8.841, 3.644, 7.35], [1.816, 6.428, 7.471], [1.32, 0.549, 8.69], [7.536, 8.663, 0.59], [1.398, 2.051, 1.818], [6.369, 8.192, 2.87], [0.181, 5.542, 2.894], [1.06, 3.421, 8.59], [3.305, 1.852, 2.506], [7.086, 2.598, 6.172], [4.022, 4.148, 4.732], [6.247, 7.123, 6.854], [5.441, 8.461, 6.207], [4.127, 6.614, 8.417], [4.849, 2.745, 5.17], [5.073, 2.358, 2.677], [3.861, 8.869, 6.721], [6.047, 1.716, 0.345], [4.544, 1.295, 1.474], [5.764, 6.696, 1.016], [5.007, 7.926, 7.83], [5.602, 6.897, 5.243], [2.618, 7.016, 8.871], [1.569, 3.732, 6.854], [8.887, 0.026, 2.898], [4.801, 8.581, 1.798], [4.382, 4.314, 0.862], [1.594, 1.246, 4.269], [5.145, 4.525, 6.139], [8.434, 2.406, 8.726], [3.172, 0.24, 1.602], [7.032, 5.643, 1.58], [3.311, 8.103, 8.014], [3.149, 5.526, 2.35], [4.997, 2.95, 7.815], [2.711, 4.13, 3.619], [3.559, 8.867, 4.114]], "C": [[3.39, 8.184, 2.714], [3.714, 5.262, 5.986], [8.409, 7.851, 8.555], [2.582, 5.108, 6.955], [7.158, 2.568, 4.506], [7.736, 7.047, 7.437], [5.564, 8.146, 0.361], [4.852, 5.642, 0.253], [8.462, 6.0, 1.683], [1.344, 6.683, 3.4], [0.926, 1.947, 0.273], [0.656, 1.361, 3.02], [3.164, 1.363, 3.996], [6.255, 5.59, 6.229], [6.409, 0.32, 8.865], [4.468, 1.929, 8.986], [1.001, 7.593, 6.769], [0.553, 7.883, 3.808], [5.834, 1.967, 4.046], [7.414, 3.872, 3.78], [2.464, 8.636, 0.3], [3.933, 8.048, 5.412], [0.437, 8.72, 7.668], [6.399, 7.128, 3.927], [1.682, 4.661, 0.36], [7.498, 8.936, 2.159], [1.22, 1.45, 5.756], [2.443, 4.42, 1.536], [1.389, 6.081, 0.006], [1.973, 2.586, 5.934], [5.238, 3.75, 2.076], [2.515, 6.963, 2.458], [8.679, 4.372, 3.783], [8.193, 2.186, 7.147], [3.999, 6.569, 5.23], [7.237, 2.734, 0.696], [6.324, 5.352, 0.09], [2.402, 3.203, 2.289], [5.628, 3.0, 6.512], [3.935, 3.329, 8.733], [8.699, 6.974, 6.24]], "H": [[7.603, 2.366, 1.653], [4.068, 1.162, 8.343], [0.626, 7.858, 1.384], [3.663, 1.019, 6.649], [3.728, 6.404, 4.202], [6.131, 0.387, 5.994], [1.343, 5.315, 5.259], [1.356, 8.475, 4.309], [8.863, 5.954, 5.917], [0.338, 3.77, 4.394], [0.463, 4.245, 6.367], [7.952, 8.928, 5.165], [6.614, 0.347, 7.805], [7.125, 5.367, 5.614], [8.924, 2.157, 3.109], [1.639, 8.003, 5.998], [5.697, 0.979, 4.493], [7.446, 6.795, 4.065], [8.074, 4.622, 7.53], [7.98, 1.901, 4.296]]}}, "structure_relaxed_by_dft": {"cubic_cell_side_angstrom": 9.002, "positions_angstrom": {"B": [[6.499, 3.97, 1.01], [1.634, 5.412, 4.166], [5.899, 6.129, 2.768], [1.791, 7.359, 1.151], [4.725, 4.807, 3.164], [2.687, 4.078, 8.117], [6.424, 4.487, 2.794], [6.004, 0.881, 2.511], [0.168, 6.839, 0.582], [8.579, 7.915, 4.999], [3.065, 2.69, 4.865], [7.047, 5.695, 7.736], [0.131, 1.027, 6.791], [8.824, 3.662, 7.347], [1.816, 6.429, 7.471], [1.31, 0.573, 8.721], [7.441, 8.576, 0.64], [1.296, 2.113, 1.78], [6.347, 8.232, 2.893], [0.204, 5.496, 2.922], [1.071, 3.463, 8.622], [3.304, 1.857, 2.498], [7.04, 2.582, 6.112], [3.889, 4.178, 4.644], [6.28, 7.179, 6.831], [5.49, 8.5, 6.12], [4.431, 6.892, 8.627], [4.833, 2.765, 5.032], [5.033, 2.355, 2.648], [3.935, 8.941, 6.711], [5.899, 1.666, 0.113], [4.551, 1.284, 1.476], [5.864, 6.562, 1.064], [5.159, 8.237, 7.818], [5.606, 6.899, 5.222], [2.729, 7.05, 8.85], [1.537, 3.731, 6.867], [8.879, 0.034, 2.856], [4.8, 8.599, 1.932], [4.232, 4.35, 0.903], [1.532, 1.301, 4.246], [5.138, 4.591, 6.208], [8.392, 2.377, 8.715], [3.183, 0.255, 1.641], [7.142, 5.522, 1.576], [3.411, 8.203, 8.092], [3.263, 5.52, 2.393], [5.009, 2.923, 7.769], [2.492, 4.068, 3.562], [3.504, 8.86, 4.151]], "C": [[3.385, 8.175, 2.75], [3.718, 5.247, 5.955], [8.417, 7.87, 8.609], [2.622, 5.147, 6.968], [7.16, 2.488, 4.492], [7.753, 7.054, 7.476], [5.611, 8.032, 0.629], [4.862, 5.606, 0.235], [8.546, 5.914, 1.645], [1.366, 6.666, 3.421], [0.861, 1.971, 0.264], [0.606, 1.384, 2.987], [3.139, 1.358, 3.996], [6.264, 5.612, 6.276], [6.159, 0.174, 8.76], [4.355, 1.953, 8.937], [1.018, 7.625, 6.801], [0.571, 7.892, 3.777], [5.833, 1.897, 4.005], [7.413, 3.793, 3.77], [2.467, 8.694, 0.319], [3.896, 8.07, 5.448], [0.424, 8.756, 7.682], [6.427, 7.126, 3.908], [1.705, 4.693, 0.398], [7.471, 8.999, 2.136], [1.171, 1.448, 5.725], [2.611, 4.403, 1.512], [1.466, 6.118, 9.002], [1.933, 2.593, 5.923], [5.231, 3.73, 2.051], [2.567, 6.922, 2.45], [8.664, 4.316, 3.819], [8.164, 2.222, 7.099], [4.038, 6.589, 5.223], [7.117, 2.624, 0.572], [6.353, 5.305, 0.093], [2.358, 3.15, 2.273], [5.584, 3.048, 6.405], [3.948, 3.37, 8.663], [8.713, 6.995, 6.245]], "H": [[7.397, 2.191, 1.541], [3.787, 1.205, 8.424], [0.661, 7.81, 1.462], [3.762, 1.097, 6.624], [3.757, 6.475, 4.195], [6.234, 0.408, 5.958], [1.316, 5.258, 5.29], [1.367, 8.492, 4.269], [8.877, 5.958, 5.952], [0.316, 3.731, 4.453], [0.428, 4.221, 6.326], [8.009, 8.963, 5.151], [6.909, 0.082, 7.97], [7.145, 5.37, 5.675], [8.864, 2.192, 3.009], [1.635, 8.06, 6.021], [5.597, 0.968, 4.537], [7.48, 6.825, 4.056], [8.111, 4.652, 7.574], [7.973, 1.803, 4.292]]}}, "run_times": ["melt and quenches on learned NEPs in LAMMPS, and an anneal on PET-MAD-S 1.6, 6 runs (111 to 112 atoms): 4,381 to 4,760 s each on 4 vCPUs (Intel Xeon).", "r²SCAN+rVV10 relaxation in VASP, 6 runs (111 to 112 atoms): 315 to 632 s each on 16 vCPUs (AMD EPYC, Intel Xeon).", "r²SCAN response to a field in VASP, 4 runs (111 atoms): 492 to 1,053 s each on 16 vCPUs (AMD EPYC, Intel Xeon).", "r²SCAN+rVV10 force constants in VASP, 4 runs (111 atoms): 331 to 637 s each on 16 vCPUs (AMD EPYC, Intel Xeon).", "r²SCAN+rVV10 elastic constants in VASP, 6 runs (111 to 112 atoms): 512 to 1,075 s each on 16 vCPUs (AMD EPYC, Intel Xeon).", "HSE06 levels in VASP, 4 runs (111 atoms): 40 to 73 s each on 16 vCPUs (AMD EPYC, Intel Xeon).", "r²SCAN optical spectrum in VASP, 4 runs (111 atoms): 165 to 195 s each on 16 vCPUs (AMD EPYC, Intel Xeon)."]}